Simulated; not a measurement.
{"formula": "CsU2O4F5", "space_group": "Cmcm", "property": "electric field gradients and quadrupole couplings", "method": {"name": "r²SCAN", "program": "dft", "known_error": "In our tests on 74 crystals, 83 quadrupole couplings of various elements lay typically 10% from the measured ones, and within 25% four times in five, though small ones can be far off."}, "notes": ["The gradients are for atoms at rest. Vzz is the tensor's principal value of largest size. A coupling is the size of eQVzz/h, for the isotope's tabulated quadrupole moment Q (Stone, IAEA, INDC(NDS)-0833, 2021). A site's number counts its element's sites in the structure's order. The gradients are calculated with harder PAW data than usual, which can change the gradients at elements other than U by about a tenth.", "Spin–orbit coupling is left out, which can move the gradients at and beside U. In our tests it moved some heavy elements' by next to nothing, and Bi's in Bi₂Se₃ by over half.", "The remaining notes are on the crystal's structure and ground state.", "Where empty 5f levels set the gap, that in r²SCAN can be far narrower than a hybrid functional's, and we haven't tested it against measurement.", "With spin–orbit coupling a gap in r²SCAN is usually too narrow, so it needn't be nearer the real one than the gap without."], "caution": "Some of these results are doubtful; see the notes after them.", "structure": {"cell": {"a": 12.151, "b": 12.198, "c": 12.395}, "sites": [["Cs", "8e", 0.2272, 0, 0], ["U", "8f", 0, 0.2786, 0.0707], ["U", "8g", 0.1788, 0.7235, 0.25], ["O", "8f", 0, 0.135, 0.0423], ["O", "8f", 0, 0.4214, 0.0965], ["O", "8g", 0.1337, 0.8617, 0.25], ["O", "8g", 0.228, 0.5859, 0.25], ["F", "4c", 0, 0.2361, 0.25], ["F", "4c", 0, 0.6672, 0.25], ["F", "16h", 0.1187, 0.3033, 0.5726], ["F", "16h", 0.1812, 0.2722, 0.133]], "relaxed_in": "r²SCAN", "starting_structure": "a measured one from the Crystallography Open Database"}, "values": {"sites": {"Cs": {"Vzz_1e21_V_per_m2": 2.75, "asymmetry": 0.18, "isotope": "133Cs", "quadrupole_coupling_size_MHz": 0.228, "highest_NQR_line_MHz": 0.049}, "U1": {"Vzz_1e21_V_per_m2": 100.0, "asymmetry": 0.08, "Vzz_axis": "towards a neighbouring O"}, "U2": {"Vzz_1e21_V_per_m2": 101, "asymmetry": 0.11, "Vzz_axis": "towards a neighbouring O"}, "O1": {"Vzz_1e21_V_per_m2": -0.61, "asymmetry": 0.91, "isotope": "17O", "quadrupole_coupling_size_MHz": 0.38, "highest_NQR_line_MHz": 0.102}, "O2": {"Vzz_1e21_V_per_m2": -0.55, "asymmetry": 0.96, "isotope": "17O", "quadrupole_coupling_size_MHz": 0.342, "highest_NQR_line_MHz": 0.091}, "O3": {"Vzz_1e21_V_per_m2": -0.54, "asymmetry": 0.66, "isotope": "17O", "quadrupole_coupling_size_MHz": 0.332, "highest_NQR_line_MHz": 0.093}, "O4": {"Vzz_1e21_V_per_m2": -0.57, "asymmetry": 0.51, "isotope": "17O", "quadrupole_coupling_size_MHz": 0.351, "highest_NQR_line_MHz": 0.101}, "F1": {"Vzz_1e21_V_per_m2": 6.7, "asymmetry": 0.05}, "F2": {"Vzz_1e21_V_per_m2": 6.44, "asymmetry": 0.07}, "F3": {"Vzz_1e21_V_per_m2": 6.47, "asymmetry": 0.2}, "F4": {"Vzz_1e21_V_per_m2": 6.46, "asymmetry": 0.12}}}, "ground_state": {"method": "r²SCAN", "program": "dft", "energy_above_hull_meV_per_atom": 0, "magnetic_order": "none"}, "notes_on_the_results": {"notes": ["Where the asymmetry is near 1, Vzz's sign and axis say little.", "The remaining notes are on the crystal's structure and ground state.", "The ground state's band edges weren't searched for again with spin–orbit coupling, so its gap with that may be too wide."]}, "run_times": {"this_property": ["r²SCAN single point with electric field gradients (48 atoms, 54 k-points, 800 eV cutoff): 5.5 min on 16 vCPUs (AMD EPYC)."]}}